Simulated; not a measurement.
{"property": "capture of carriers at a defect's level", "host": "wurtzite ZnO", "formula": "ZnO", "space_group": "P6_3mc", "defect": "As on a site of Zn", "symbol": "As_Zn", "level": "(+3/+2)", "series": ["Capture at the levels of As_Zn in wurtzite ZnO", "Capture at the (+3/+2) level of As_Zn in wurtzite ZnO, alone and with a neighbouring defect", "Capture at the (+3/+2) level of defects on a site of Zn in wurtzite ZnO", "Capture at the (+3/+2) level of As on a cation's site, in several hosts"], "method": "Every value is calculated by DFT, and not measured, in our plane-wave PAW DFT code. Each is under its method's name: the screened hybrid HSE06; DD-r²SCAN, which is r²SCAN with a share of 1/ε∞ = 0.229 of unscreened exact exchange; the middle-range hybrid HISS; or plain r²SCAN, whose gap is too narrow. The cell has 140 sites, on r²SCAN's lattice, with one mean-value k-point and smooth cutoffs centred on 510 eV (HSE06 and HISS) and 540 eV (DD-r²SCAN and r²SCAN). Each charge's start came from a search of many sites, shapes and spins in r²SCAN and HSE06. HSE06 relaxed those starts. To find two states that a downhill path joins, one charge's structure is then given the other charge and relaxed. Each method relaxed both states at those spins, and followed each along the line through the minima, with closed shells kept unpolarised. Lower electronic states were searched for at both minima's structures, and not at the other points. The points take a looser SCF tolerance than the default, which moved a test's energy by under 0.2 meV. Where the carrier leaves its orbital on the defect, the difference of the two curves is extended as a straight line. Levels have Kumagai and Oba's correction (Phys. Rev. B 89, 195205), and count from that method's own band edges. The ions beyond the cell are added, as a second vibration that a point charge displaces, to the relaxation energies, Huang–Rhys factors, light, barriers and cross-sections. Cross-sections follow Alkauskas, Yan and Van de Walle (Phys. Rev. B 90, 075202), on each method's anharmonic curves. All take HSE06's electron–phonon coupling with the bands within 26 meV of the edge, uncorrected for the cell's charge, and a point charge's Sommerfeld factor at HSE06's harmonic mean mass. That analysis is by our own code. There is no spin–orbit coupling, dispersion term, vibrational entropy or narrowing of the gap by vibrations.", "lab_check": {"result": "This kind missed most of the marks that were set before it was compared with measurements. Only its levels passed. The figures are HSE06's, mostly for Si, Ge and GaN, and no gate oxide or silicon nitride was checked.", "levels": "Passed in HSE06 and DD-r²SCAN, and missed in the other two. 55 of 57 were found, and missed by 0.13 eV on average (10% of the gap), and by up to 0.67. DD-r²SCAN's missed by 0.13, HISS's by 0.18 and r²SCAN's by 0.28. Differences within a host missed by 0.14 eV, which is 90% of their mean size, though those over 0.2 eV had the right sign in 93% of pairs. The only three in oxides (Ga₂O₃ and ZnO) were all about 0.4 eV too shallow (34 to 71% of their depth). HSE06's gaps of GaN and AlN are 8% too narrow, and the other hybrids' 5 to 16% too wide. Oxides' gaps may be further off.", "relaxation_energies": "Missed. 20 were too large by 0.17 eV on average (53% of the measured mean), as an offset and not a factor, and the other hybrids' were larger still. In GaN about 0.07 eV of that comes from how the measured ones are defined. Changes within a host were good to 28%, and those over 0.1 eV had the right sign in 96% of pairs. Ten phonon energies were 37% too low, largely as they leave out the ions beyond the cell.", "light": "Missed. All 16 energies were too low, by 0.45 eV on average (17%; DD-r²SCAN's missed by 12% and HISS's by 11%) and by up to 1.3 in ZnO, though changes over 0.2 eV within a host all had the right sign. Ten widths in GaN were within 11% on average, but their order was unreliable.", "cross_sections": "Missed badly. 30 of 44 got a value. The 16 that release under three times their relaxation energy were off by a median factor of 10, and by up to 10⁵. The other 14 were off by a median factor of about 6,000, and by up to 10¹⁰ or more, nearly all too low, as were all 7 at attractive centres.", "barriers": "Missed. The cross-sections' own had a value for only 11, which missed by 0.02 eV on average, or as much as their size. Of the 16 classical barriers on the curves, 8 were under 0.1 eV, and the rest were 0.12 to 2.3 eV. So a high barrier or a small cross-section here doesn't show that the real capture is slow."}, "known_error": "A random sample, of 69 levels of 25 defects, was repeated in HSE06 in a cell about twice as large, at one k-point. In gaps over 2 eV the levels moved by 0.3% of the gap on average, the relaxation energies by 1.5% of their mean and the barriers by 5% of theirs. In narrower gaps those were 1.3%, 7% and 27%, the last mostly in a few cases. Cross-sections typically moved under twofold, but at worst by over 10⁵ (in Ge). By the later, fuller set of those repeats, about one in nine distances between the minima, and one in seven Huang–Rhys factors, moved by 10% or more. Searching 26 crossings in all coordinates changed their barriers by about 20% of their mean, and lowered 5 by over 0.1 eV. In a small cell, VASP's HSE06 repeated 172 sums of the two relaxation energies to 0.3% of their mean in the wider gaps, and to 0.5% in the narrower. In one more it ended in another electronic state, and was 55% higher. A barrier that rests on an extended curve is rough. Searching 47 defects again, with three times the random moves, found a state that was over 0.1 eV lower at 5 of their 154 stable charges (3%), all in oxides.", "definitions": "Q is the mass-weighted distance along the straight line from the higher charge's minimum (x = 0) to the lower's (x = 1). A charge's relaxation energy is its energy at the other's structure above its own minimum. Its phonon energy is from the cell's curvature along Q about that minimum, and its Huang–Rhys factor counts the phonons in its relaxation. A barrier on the curves is the least classical energy at which the two states meet, with the carrier at its band's edge. Tunnelling or a crossing off the line can make a real activation energy far lower, and a repulsive centre's field adds to it. Marcus's is (released − λ)²/4λ, for the mean relaxation energy λ, where the two are within twofold. A capture is inverted if it releases more than the final charge's relaxation energy. Light's energies are vertical ones, between the level and that band's edge. They're given where they lie in the gap and both charges keep the carrier on the defect, and don't show that it glows. A width is at half height, for a Gaussian. It takes one vibration along the line for all those in the cell, and so is narrower than they would give wherever soft and stiff ones both take part. A cross-section is for direct capture by many phonons alone, into one final structure, and is the coefficient over √(3kT/m), with the density-of-states mass. It leaves out capture through excited or hydrogen-like states, other vibrations, Auger capture and light, so a real one can be far larger. The carrier is taken to be in its band, though many oxides trap holes by themselves. A host's atom between the sites, with an empty site beside it, has sometimes just swung aside by about 1 Å, with its bonds whole. A small v is a vacancy.", "notes_with_values_in_HSE06_unless_they_name_another_method": ["Some of these results are doubtful; see the notes after them."], "band_gap_eV": {"HSE06": 2.54, "DD-r²SCAN": 3.35, "HISS": 3.46, "r²SCAN": 1.26}, "level_above_valence_band_eV": {"HSE06": 2.17, "DD-r²SCAN": 2.67, "HISS": 2.96, "r²SCAN": 1.04}, "distance_between_the_minima_u½Å": {"HSE06": 2.36, "DD-r²SCAN": 2.7, "HISS": 2.77, "r²SCAN": 2.12}, "longest_move_of_an_atom_Å": {"HSE06": 0.18, "DD-r²SCAN": 0.22, "HISS": 0.21, "r²SCAN": 0.17}, "part_of_each_relaxation_energy_from_ions_beyond_the_cell_eV": 0.21, "states": [{"charge": 3, "net_spin_μB": 0, "structure_in_HSE06": "One As lies on a 4-fold site of Zn, with 4 O at 1.70 to 1.71 Å.", "relaxation_energy_eV": {"HSE06": 1.51, "DD-r²SCAN": 1.79, "HISS": 1.97, "r²SCAN": 1.23}, "phonon_energy_meV": {"HSE06": 48, "DD-r²SCAN": 47, "HISS": 48, "r²SCAN": 49}, "Huang_Rhys_factor": {"HSE06": 30.0, "DD-r²SCAN": 37.0, "HISS": 40.0, "r²SCAN": 24.0}}, {"charge": 2, "net_spin_μB": 1, "structure_in_HSE06": "One As lies on a 4-fold site of Zn, with 4 O at 1.78 to 1.85 Å.", "relaxation_is_a_rough_one_from_an_extended_curve_in": "HSE06, DD-r²SCAN, HISS and r²SCAN", "relaxation_energy_eV": {"HSE06": 1.03, "DD-r²SCAN": 1.33, "HISS": 1.51, "r²SCAN": 0.78}, "phonon_energy_meV": {"HSE06": 31, "DD-r²SCAN": 34, "HISS": 36, "r²SCAN": 28}, "Huang_Rhys_factor": {"HSE06": 30.0, "DD-r²SCAN": 36.0, "HISS": 39.0, "r²SCAN": 23.0}}], "electron_capture": {"reaction": "As_Zn(+3) + e⁻ → As_Zn(+2)", "centre": "attractive", "energy_released_eV": {"HSE06": 0.38, "DD-r²SCAN": 0.68, "HISS": 0.5, "r²SCAN": 0.22}, "barrier_rests_on_an_extended_curve_in": "HSE06, DD-r²SCAN, HISS and r²SCAN", "barrier_on_the_curves_eV": {"DD-r²SCAN": 0.09}, "Marcus's_barrier_eV": {"HSE06": 0.16, "DD-r²SCAN": 0.13, "HISS": 0.22, "r²SCAN": 0.15}, "absorbed_light_that_frees_the_carrier_eV": {"HSE06": 1.89, "DD-r²SCAN": 2.47, "HISS": 2.47}, "doubts_on_the_cross_section": "A value over 1.7e-13 cm² passes what s-wave scattering allows at 300 K, so it only shows that the capture is very fast.", "direct_multiphonon_cross_section_at_300_K_cm²": {"HSE06": 5.8e-13, "DD-r²SCAN": 1.8e-12, "HISS": 4.8e-14, "r²SCAN": 5.5e-13}, "its_range_among_the_hybrids_in_decades": 1.6, "in_HSE06": {"coupling_eV_per_u½Å": 0.52, "coupling_taken_at": "As_Zn(+2)", "Sommerfeld_factor_at_300_K": 27.0, "coefficient_at_300_K_cm³_per_s": 1.4e-05, "cross_section_cm²": {"150 K": 2.9e-13, "450 K": 9.3e-13}, "its_activation_energy_near_300_K_eV": 0.03}}, "hole_capture": {"reaction": "As_Zn(+2) + h⁺ → As_Zn(+3)", "centre": "repulsive", "energy_released_eV": {"HSE06": 2.17, "DD-r²SCAN": 2.67, "HISS": 2.96, "r²SCAN": 1.04}, "barrier_on_the_curves_eV": {"HSE06": 0.06, "r²SCAN": 0.0}, "Marcus's_barrier_eV": {"HSE06": 0.16, "DD-r²SCAN": 0.2, "HISS": 0.21, "r²SCAN": 0.0}, "emitted_light_eV": {"HSE06": 0.65, "DD-r²SCAN": 0.88, "HISS": 0.99}, "its_width_at_0_K_eV": {"DD-r²SCAN": 0.67, "HISS": 0.71}, "doubts_on_the_cross_section": "The coupling along the line is very weak, as it is where symmetry forbids it, so other vibrations, or a band just past the edge, may carry the capture. A point charge overstates the repulsion of so heavy or weakly screened a carrier.", "direct_multiphonon_cross_section_at_300_K_cm²": {"HSE06": 2.8e-24, "DD-r²SCAN": 1.1e-24, "HISS": "under 1e-24"}, "in_HSE06": {"coupling_eV_per_u½Å": 0.002, "coupling_taken_at": "As_Zn(+2)", "Sommerfeld_factor_at_300_K": 7.1e-06, "coefficient_at_300_K_cm³_per_s": 2.5e-17, "cross_section_cm²": {"150 K": "under 1e-24", "450 K": 2.2e-23}, "its_activation_energy_near_300_K_eV": 0.14}}, "agreement_between_methods": {"the_level_lies": {"in the gap's upper half": "HSE06, DD-r²SCAN, HISS and r²SCAN"}, "the_lower_barrier_on_the_curves_is": {"the hole's": "HSE06, HISS and r²SCAN", "neither, within 0.05 eV or both too high": "DD-r²SCAN"}, "the_electron's_capture_is": {"not inverted": "HSE06, DD-r²SCAN, HISS and r²SCAN"}, "the_hole's_capture_is": {"inverted": "HSE06, DD-r²SCAN and HISS", "not inverted": "r²SCAN"}, "range_of_λ_among_the_hybrids_as_percent_of_its_mean": 31}, "atoms_in_HSE06": {"orbital_that_takes_the_carrier": "By Löwdin's projections at x = 0.75 and one k-point, which can make like atoms differ, it has 25% on As1 (mostly s), 10% on O1 (mostly p), 10% on O2 (mostly p) and 10% on O3 (mostly p), and 8% on the half of the atoms that is furthest from the defect.", "bonds_and_near_distances_that_change_most_Å_from_+3_to_+2": ["O1–As1 1.703 → 1.848", "O2–As1 1.703 → 1.848", "O3–As1 1.703 → 1.841", "Zn1–O2 2.222 → 2.092", "Zn2–O1 2.220 → 2.092", "O1–Zn3 2.223 → 2.095"], "columns": "atom | place at x = 0, in Å from the defect's middle | move to x = 1, in Å | moments at x = 0 and 1, in μB | Bader charges likewise", "nearest_atoms": ["As1 | 0.00 0.00 0.00 | 0.00 0.00 -0.10 | 0.00 0.22 | 2.85 2.28", "O1 | 1.40 -0.81 -0.54 | 0.15 -0.09 -0.01 | 0.00 0.16 | -1.27 -1.24", "O2 | 0.00 1.61 -0.55 | 0.00 0.18 -0.01 | 0.00 0.16 | -1.27 -1.24", "O3 | -1.40 -0.81 -0.55 | -0.15 -0.08 0.00 | 0.00 0.15 | -1.27 -1.24", "O4 | 0.00 0.00 1.71 | 0.00 0.00 -0.03 | 0.00 0.05 | -1.27 -1.27", "Zn1 | -1.74 2.87 0.04 | 0.03 -0.01 -0.01 | 0.00 0.01 | 1.32 1.31", "Zn2 | 1.62 -2.94 0.03 | 0.01 0.03 -0.01 | 0.00 0.01 | 1.32 1.31", "Zn3 | 3.36 0.07 0.04 | -0.02 -0.03 -0.01 | 0.00 0.01 | 1.32 1.31"]}, "curves_in_HSE06": {"columns": "x | Q in u½Å | the cell's energy in eV above its own minimum, of As_Zn(+3) | of As_Zn(+2). Brackets mark a point that the curve leaves out, as one charge's electrons are changing their state there or before it, and a dash one that wasn't obtained.", "points": ["-1.17 | -2.78 | 2.619 | (2.728)", "-0.88 | -2.09 | 1.418 | (1.528)", "-0.60 | -1.41 | 0.618 | (0.723)", "-0.31 | -0.73 | 0.158 | (0.245)", "0.00 | 0.00 | 0.000 | (0.038)", "0.25 | 0.59 | 0.094 | (0.031)", "0.50 | 1.18 | 0.359 | (0.056)", "0.75 | 1.77 | 0.771 | 0.029", "1.00 | 2.36 | 1.306 | 0.000", "1.63 | 3.85 | 3.010 | 0.343", "1.82 | 4.30 | 3.579 | 0.602", "2.23 | 5.28 | (4.691) | 1.388", "2.69 | 6.36 | – | 2.558"]}, "host_crystal": {"primitive_cell_Å": ["3.2354 0.0000 0.0000", "-1.6177 2.8020 0.0000", "0.0000 0.0000 5.2115"], "supercell_matrix": [[2, 4, -1], [1, -3, -1], [-4, -3, -1]], "nearest_image_Å": 12.4, "means_over_directions_in_r²SCAN": {"optical_permittivity": 4.36, "static_permittivity": 9.08, "mean_longitudinal_optical_phonon_meV": 70}, "masses_of_one_band_and_valley_in_HSE06": {"electron": {"density_of_states": 0.25, "harmonic_mean": 0.25}, "hole": {"density_of_states": 1.7, "harmonic_mean": 0.7}}}, "notes_on_the_results": {"notes_with_values_in_HSE06_unless_they_name_another_method": ["As_Zn(+2) is never the lowest charge (a negative U), by at least 0.46 eV: +3 and +1 are equal at 1.70 eV from the valence band's edge.", "When the lowest As_Zn(+3) was given an electron, a carrier stayed spread over the cell as it relaxed."]}, "run_times": ["HSE06 relaxation and search for lower electronic states in our DFT code, 4 runs (140 atoms): 18 to 24 s each on one H100.", "HSE06 in our DFT code: both charges' relaxations, the points of both curves, and the searches for lower electronic states (140 atoms): 152 s on one H100.", "HSE06 relaxation of the perfect supercell, and band edges in the primitive cell, in our DFT code (140 atoms): 13 s on one H200.", "HSE06 electron–phonon couplings with the band edges in our DFT code (140 atoms): 82 s on one H100.", "DD-r²SCAN in our DFT code: both charges' relaxations, the points of both curves, and the searches for lower electronic states (140 atoms): 194 s on one H100.", "DD-r²SCAN relaxation of the perfect supercell, and band edges in the primitive cell, in our DFT code (140 atoms): 17 s on one H200.", "HISS in our DFT code: both charges' relaxations, the points of both curves, and the searches for lower electronic states (140 atoms): 195 s on one H100.", "HISS relaxation of the perfect supercell, and band edges in the primitive cell, in our DFT code (140 atoms): 26 s on one H200.", "r²SCAN in our DFT code: both charges' relaxations, the points of both curves, and the searches for lower electronic states (140 atoms): 635 s on 32 vCPUs (AMD EPYC 9755).", "r²SCAN relaxation of the perfect supercell, and band edges in the primitive cell, in our DFT code (140 atoms): 12 s on 32 vCPUs (AMD EPYC)."]}